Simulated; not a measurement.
{"formula": "SrMg4Ga2", "space_group": "Cmmm", "property": "electric field gradients and quadrupole couplings", "method": {"name": "r²SCAN", "program": "dft", "known_error": "In our tests on 74 crystals, 83 quadrupole couplings of various elements lay typically 10% from the measured ones, and within 25% four times in five, though small ones can be far off."}, "notes": ["The gradients are for atoms at rest. Vzz is the tensor's principal value of largest size. A coupling is the size of eQVzz/h, for the isotope's tabulated quadrupole moment Q (Stone, IAEA, INDC(NDS)-0833, 2021). A site's number counts its element's sites in the structure's order."], "caution": "Some of these results are doubtful; see the notes after them.", "structure": {"cell": {"a": 4.556, "b": 16.008, "c": 4.556}, "sites": [["Sr", "2a", 0, 0, 0], ["Mg", "4i", 0, 0.3202, 0], ["Mg", "4j", 0, 0.1794, 0.5], ["Ga", "4j", 0, 0.4214, 0.5]], "relaxed_in": "r²SCAN", "starting_structure": "a calculated one from the Alexandria database"}, "values": {"sites": {"Sr": {"Vzz_1e21_V_per_m2": 2.19, "asymmetry": 0.08, "isotope": "87Sr", "quadrupole_coupling_size_MHz": 16.2, "highest_NQR_line_MHz": 2.69}, "Mg1": {"Vzz_1e21_V_per_m2": 0.81, "asymmetry": 0.44, "isotope": "25Mg", "quadrupole_coupling_size_MHz": 3.88, "highest_NQR_line_MHz": 1.12}, "Mg2": {"Vzz_1e21_V_per_m2": -0.78, "asymmetry": 0.67, "isotope": "25Mg", "quadrupole_coupling_size_MHz": 3.74, "highest_NQR_line_MHz": 1.05}, "Ga": {"Vzz_1e21_V_per_m2": 1.73, "asymmetry": 0.13, "Vzz_axis": "along b (towards a neighbouring Ga)", "isotope": "69Ga", "quadrupole_coupling_size_MHz": 7.15, "highest_NQR_line_MHz": 3.58}}}, "ground_state": {"method": "r²SCAN", "program": "dft", "energy_above_hull_meV_per_atom": 7, "magnetic_order": "none"}, "notes_on_the_results": {"notes": ["At Ga, a coarser mesh of k-points changes the gradient by 12%.", "By Löwdin's projections, Ga's p orbital along the axis of Vzz holds 0.97 electrons, and the two across it 1.06 each on average. These counts move charge from anions to cations, so they compare only between sites with like neighbours, and to about 0.03 electron. In our tests an imbalance of under 0.2 electron followed the gradient poorly.", "At Sr, Mg1 and Mg2, a coarser mesh of k-points may change the gradient by up to a quarter, or by 0.04 × 10²¹ V/m² where it is small."]}, "run_times": {"this_property": ["r²SCAN single point with electric field gradients, 2 runs (7 atoms): 8 s (1,188 k-points) and 13 s (2,250 k-points) on 16 vCPUs (AMD EPYC).", "r²SCAN single point (7 atoms, 540 k-points): 26 s on 4 vCPUs (AMD EPYC).", "Together these used 7.3 vCPU-minutes."]}}